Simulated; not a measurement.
{"formula": "Ca2CoSbO6", "space_group": "P2_1/c", "property": "electronic permittivity and Born charges", "method": {"name": "HSE06 perturbation theory, with the ions held, on the structure from r²SCAN+U (U = 2.3 eV on Co), in its magnetic order and averaged over that order's domains", "program": "dft", "known_error": "In our tests of HSE06 on 15 magnetic insulators, beside four in which it gave no value or didn't finish, the electronic permittivity was typically 6% from the measured one, and no crystal's mean error was much over 10%, except in two compounds of Eu, whose values were 20 and 51% too high."}, "notes": ["The indices and the reflectance, at normal incidence, hold well below the gap and above the vibrations, and the polarisability is by Clausius and Mossotti's relation. A single permittivity is a mean over directions, and the single index and the reflectance follow from the mean electronic permittivity. The principal indices are listed lowest first, and the birefringence is their spread.", "Tensors have x along a and y in the plane of a and b, and a Born tensor is that of the atom at its site's listed position, with a row for each direction of the field. An element's sites are numbered in the structure's order.", "The structure's stability wasn't tested in HSE06.", "The values leave out spin–orbit coupling.", "The remaining notes are on the crystal's structure and ground state.", "In our tests on oxides, the gap in r²SCAN with a U missed measured ones by 0.5 eV on average, and was about as often too wide as too narrow.", "r²SCAN+U can choose the wrong magnetic order, or give one to a crystal that really has none."], "structure": {"cell": {"a": 5.37, "b": 5.547, "c": 9.397, "beta": 124.2}, "sites": [["Ca", "4e", 0.235, 0.0523, 0.749], ["Co", "2a", 0, 0, 0], ["Sb", "2d", 0.5, 0, 0.5], ["O", "4e", 0.1583, 0.2009, 0.4518], ["O", "4e", 0.2465, 0.7035, 0.4534], ["O", "4e", 0.3462, 0.0274, 0.2544]], "relaxed_in": "r²SCAN+U (U = 2.3 eV on Co)", "starting_structure": "a calculated one from the Alexandria database"}, "values": {"electronic_permittivity": 4.55, "refractive_index": 2.13, "principal_refractive_indices": [2.08, 2.151, 2.165], "birefringence": 0.085, "reflectance_below_the_gap": 0.131, "electronic_polarisability_Å3_per_formula_unit": 15.0, "electronic_permittivity_tensor": [[4.68, 0, -0.04], [0, 4.63, 0], [-0.04, 0, 4.33]], "born_charges_e": [{"site": "Ca", "mean": 2.41, "tensor": [[2.47, 0.23, -0.04], [0.06, 2.38, -0.02], [-0.01, -0.01, 2.38]]}, {"site": "Co", "mean": 4.06, "tensor": [[4.37, -0.16, -0.55], [-0.77, 4.14, 0.22], [0.23, 0.12, 3.68]]}, {"site": "Sb", "mean": 5.48, "tensor": [[5.51, 1.04, 0.8], [0.05, 5.76, 0.06], [-0.56, -0.28, 5.18]]}, {"site": "O1", "mean": -2.32, "tensor": [[-2.5, 0.6, -0.01], [0.72, -2.69, -0.09], [0.09, -0.07, -1.78]]}, {"site": "O2", "mean": -2.54, "tensor": [[-2.95, -1.07, 0.04], [-1.12, -2.88, -0.02], [0.06, -0.03, -1.78]]}, {"site": "O3", "mean": -2.32, "tensor": [[-1.96, 0, -0.12], [0.16, -1.75, -0.06], [0.02, 0.05, -3.24]]}]}, "ground_state": {"method": "r²SCAN+U", "program": "dft", "energy_above_hull_meV_per_atom": 39, "magnetic_order": "antiferromagnetic", "kind_of_order_is_decided_in_this_method": false}, "run_times": {"this_property": ["HSE06 single point (40 atoms, 12 k-points, spin-polarised): 18 min on 16 vCPUs (AMD EPYC).", "HSE06 DFPT permittivity and Born charges with their ground state (40 atoms, 12 k-points, further k-points of its own for the field's response, spin-polarised): 20 min on 32 vCPUs (AMD EPYC).", "Together these used 15 vCPU-hours."]}}